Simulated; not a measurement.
{"formula": "Sn3F8", "space_group": "P2_1/c", "property": "spin–orbit splittings at the band edges", "method": {"name": "r²SCAN with spin–orbit coupling", "program": "dft", "known_error": "In our tests on 11 semiconductors with no atom heavier than tellurium, r²SCAN's split-off energies were typically 5% under the measured ones (in Carrier and Wei, arXiv:cond-mat/0403409), while its gaps are usually too narrow, and its spin splittings have had only one test against measurement (Sakano et al., arXiv:1205.3005)."}, "notes": ["The bands, and so the gap, were made self-consistent with spin–orbit coupling, with no atom moved.", "The crystal has an inversion, which with time reversal keeps every level twofold, so no band's spins are split.", "Coordinates of k are in the reciprocal axes of the conventional cell.", "The remaining notes are on the crystal's structure and ground state.", "The gap of a halide in r²SCAN+rVV10 is typically 25 to 35% too narrow, by our tests."], "values": {"r²SCAN_gap_without_the_coupling_eV": 3.79, "r²SCAN_gap_with_the_coupling_eV": 3.78, "valence_top_at": "near k = (0.25, 0, −0.71)", "conduction_bottom_at": "near k = (0, 0.33, 0)", "valence_spin_splitting_meV": 0, "valence_spin_splitting_coefficient_α_eV_Å": 0, "conduction_spin_splitting_meV": 0, "conduction_spin_splitting_coefficient_α_eV_Å": 0}, "structure": {"cell": {"a": 5.044, "b": 5.278, "c": 13.371, "beta": 112.07}, "sites": [["Sn", "2a", 0, 0, 0], ["Sn", "4e", 0.3165, 0.0501, 0.3326], ["F", "4e", 0.086, 0.1115, 0.753], ["F", "4e", 0.1114, 0.1813, 0.4458], ["F", "4e", 0.2696, 0.6917, 0.4551], ["F", "4e", 0.3052, 0.0408, 0.1441]], "relaxed_in": "r²SCAN+rVV10", "starting_structure": "a calculated one from the Materials Project"}, "ground_state": {"method": "r²SCAN+rVV10", "program": "dft", "energy_above_hull_meV_per_atom": 0, "magnetic_order": "none"}, "notes_on_the_results": {"notes": ["Without the coupling, neither edge is a threefold level that lies clear of the other bands, so no split-off energy is given."]}, "run_times": {"this_property": ["r²SCAN single point (22 atoms, 32 k-points): 10 s on 4 vCPUs (AMD EPYC).", "r²SCAN single point (22 atoms, 120 k-points): 9 s on 16 vCPUs (AMD EPYC).", "r²SCAN single point with band energies, 2 runs (22 atoms, 32 k-points): 7 s (bands at 31 k-points) and 12 s (bands at 90 k-points) on 16 vCPUs (AMD EPYC).", "r²SCAN+SOC single point with band energies (22 atoms, 32 k-points, with a search for the band edges over many further k-points): 17 s on 16 vCPUs (AMD EPYC).", "Together these used 13 vCPU-minutes."]}}